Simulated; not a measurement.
{"formula": "La2NiMnO6", "space_group": "R-3", "property": "relaxed structure and formation energy", "method": {"name": "r²SCAN+U (U = 2.4 eV on Ni and 1.7 eV on Mn)", "program": "dft", "known_error": "On oxides and halides with a U in our tests, it missed measured formation enthalpies by 0.03 eV per atom and volumes by 1% on average. Its competing phases and elements may have used any of our builds. Put on one zero, their energies agreed within 0.13 meV per atom in nine of ten, but about one magnetic run in fifty ended in another state."}, "notes": ["A learned potential took the relaxation's first steps, and DFT finished it. No distortion of lower symmetry was looked for, except any that an order of spins or orbitals brings, so the crystal may be unstable against one.", "The hull is built from a list of measured and predicted phases of these elements, in the same method. Most of those were relaxed by a learned potential and then loosely by DFT, which in a few left the potential's cell as it was.", "The energies of the metals with a U, and of O₂, F₂ and Cl₂, each have a shift that is fitted to measured formation enthalpies.", "Through its 9 O, La shares faces with 1 Ni and 1 Mn, edges with 6 La, 3 Ni and 3 Mn, and corners with 6 La. Through its 6 O, Ni shares faces with 2 La, edges with 6 La, and corners with 6 Mn. Through its 6 O, Mn shares faces with 2 La, edges with 6 La, and corners with 6 Ni.", "The formation energy is relative to double hcp La, Ni's fitted energy, Mn's fitted energy and O₂'s fitted energy.", "The relaxed crystal is itself among the listed phases, one from the Materials Project.", "In our tests on oxides, the gap in r²SCAN with a U missed measured ones by 0.5 eV on average, and was about as often too wide as too narrow.", "r²SCAN+U can choose the wrong magnetic order, or give one to a crystal that really has none."], "values": {"formation_energy_eV_per_atom": -2.84, "energy_above_hull_meV_per_atom": 0, "band_gap_eV": 1.83, "gap_is_direct": false, "least_direct_gap_eV": 2.38, "density_g_per_cm3": 6.96, "volume_Å3_per_atom": 11.64, "magnetic_order": "ferromagnetic", "kind_of_order_is_decided_in_this_method": true, "net_moment_μB_per_formula_unit": 5.0, "dimensions_of_bonding": 3, "is_polar": false, "nearest_neighbours_Å": {"Mn–O": 1.9, "Ni–O": 2.03, "La–O": 2.43}, "neighbours": {"La": "9 O (3 at 2.43, 3 at 2.72 and 3 at 2.76 Å) [3 more O at 3.09 Å]", "Ni": "6 O at 2.03 Å [NiO₆ octahedron]", "Mn": "6 O at 1.90 Å [MnO₆ octahedron]", "O": "1 Mn at 1.90 Å, 1 Ni at 2.03 Å (Mn–O–Ni 161°) and 3 La (1 at 2.43, 1 at 2.72 and 1 at 2.76 Å)"}, "shortest_distances_of_other_pairs_Å": {"La–Mn": 3.31, "La–Ni": 3.31, "La–La": 3.87, "Ni–Mn": 3.88}, "lowest_mixture_of_other_formulas": [{"formula": "La4Ni3MnO12", "space_group": "P-1", "share_of_atoms": 0.5, "formation_energy_eV_per_atom": -2.659, "structure_is_from": "the Materials Project"}, {"formula": "La4NiMn3O12", "space_group": "P-1", "share_of_atoms": 0.5, "formation_energy_eV_per_atom": -2.925, "structure_is_from": "the Materials Project"}], "energy_above_that_mixture_meV_per_atom": -48}, "measured": ["Measured on La2MnNiO6 (P21/c): band gap 1.4 eV.", "Measured on La2MnNiO6 (P21/c): optical gap 1.42 eV (assuming direct allowed transitions, at an unstated temperature, from a Tauc plot of absorption, on a polycrystal).", "Measured on La2MnNiO6 (P21/c): saturation moment per atom 0.42 μB (polycrystal, magnetization at 5 K).", "Measured on La2NiMnO6 (P21/c): saturation moment per atom 0.424 μB (polycrystal, magnetisation at 5 K and 5 T).", "Measured on La2MnNiO6 (cation-ordered double perovskite, P21/c): saturation moment per atom 0.45 μB (powder, 5 K, magnetometry)."], "structure": {"cell": {"a": 5.521, "c": 13.227}, "sites": [["La", "6c", 0, 0, 0.2501], ["Ni", "3a", 0, 0, 0], ["Mn", "3b", 0, 0, 0.5], ["O", "18f", 0.0127, 0.4463, 0.2483]], "relaxed_in": "r²SCAN+U (U = 2.4 eV on Ni and 1.7 eV on Mn)", "before_relaxation": {"source": "a calculated one from the Open Quantum Materials Database", "space_group": "R-3", "cell": {"a": 5.51, "c": 13.172}, "sites": [["La", "6c", 0, 0, 0.2497], ["Ni", "3a", 0, 0, 0], ["Mn", "3b", 0, 0, 0.5], ["O", "18f", 0.0103, 0.4431, 0.2488]]}}, "notes_on_the_results": {"notes": ["Another structure of this formula, one from the Materials Project in space group P2_1/c, lies 1 meV per atom below the crystal, which counts as a tie, and has nearly the same volume.", "Occupations of the d shells' natural orbitals, out of 1 for each spin, with U = 1.7 eV on Mn and 2.4 eV on Ni: Ni, majority 1.00 × 3, 0.98 × 2 and minority 0.99 × 3, 0.16 × 2; Mn, majority 0.99 × 3, 0.52 × 2 and minority 0.29 × 2, 0.13 × 3.", "The band gap is indirect, from the zone-boundary point k = (0.5, 0, 0.5) to the zone-boundary point k = (0, 0.5, 1). Both edges of the gap belong to the majority spin. The least direct gap within one spin lies at the zone-boundary point k = (0.5, 0, 0.5). Here k is in the reciprocal axes of the conventional cell."]}, "run_times": {"relaxation_and_ground_state": ["r²SCAN+U single point, 8 runs: from 3 s (10 atoms, 80 k-points, light settings) to 20 s (10 atoms, 7×7×7 k-mesh, spin-polarised) on 4 vCPUs (AMD EPYC), summing to 76 s.", "r²SCAN+U single point, 6 runs (spin-polarised): from 9 s (20 atoms, 40 k-points, light settings) to 19 s (40 atoms, 24 k-points, light settings) on 16 vCPUs (AMD EPYC), summing to 71 s.", "r²SCAN+U relaxation (10 atoms, 80 k-points, spin-polarised, 6 steps): 14 s on 4 vCPUs (Intel Xeon).", "r²SCAN+U relaxation, 6 runs (spin-polarised): from 12 s (20 atoms, 36 k-points, 6 steps) to 3.8 min (40 atoms, 128 k-points, 2 steps) on 16 vCPUs, summing to 7.3 min.", "r²SCAN+U single point with band energies, 3 runs (10 atoms, 8×8×8 k-mesh, spin-polarised): from 8 s (bands at 91 k-points) to 8 s (bands at 30 k-points) on 16 vCPUs (AMD EPYC), summing to 24 s.", "Together these used 2.5 vCPU-hours."]}}